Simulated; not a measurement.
{"formula": "CeAu4Zn2", "space_group": "I4/mmm", "property": "magnetic moments under pressure", "method": {"name": "r²SCAN, from cells of slightly less and more volume with the shape and atoms relaxed, at 0 K", "program": "dft", "known_error": "In our tests of r²SCAN on three strongly magnetic metals, the net moment's fall with pressure was within 12% of the measured one in two of them, but three times too small in YFe₂, and in 29 crystals whose d ln m/d ln V was 1 or more, another meta-GGA found no magnetic order in half, and typically differed by a factor of two in the rest."}, "notes": ["The values leave out spin–orbit coupling.", "The remaining notes are on the crystal's structure and ground state.", "r²SCAN leaves the 4f electron of trivalent Ce at the Fermi level, which can make an insulator a metal. A partly filled 4f shell has several states in r²SCAN, and a calculation can end in one that is up to 0.1 eV per atom above the lowest.", "r²SCAN can give a metal moments that are too large, or that the real one lacks, and can choose the wrong order."], "caution": "Some of these results are doubtful; see the notes after them.", "structure": {"cell": {"a": 7.007, "c": 5.343}, "sites": [["Ce", "2a", 0, 0, 0], ["Au", "8h", 0.3017, 0.3017, 0], ["Zn", "4d", 0, 0.5, 0.25]], "relaxed_in": "r²SCAN", "starting_structure": "a calculated one from the Materials Project"}, "values": {"log_moment_slope_with_log_volume": 0.95, "hydrostatic_bulk_modulus_GPa": 111}, "ground_state": {"method": "r²SCAN", "program": "dft", "energy_above_hull_meV_per_atom": 0, "magnetic_order": "antiferromagnetic"}, "notes_on_the_results": {"notes": ["With 2% less and more volume (steps of 0.02 in ln V), and the shape and atoms relaxed, in the same magnetic order, the pressure changes by +2.34 and −2.11 GPa, which is a bulk modulus of 111 GPa. Each 1% of volume changes a by 0.34% and c by 0.33%.", "The integral of the spin density's size, which is 0.15 μB per atom, changes by −1.99% when squeezed and by +1.80% when stretched, so d ln m/d ln V is 0.95.", "Its elastic constants didn't settle whether the structure is mechanically stable, and these results are for it with its symmetry kept."]}, "run_times": {"this_property": ["r²SCAN relaxation in a fixed cell, 5 runs (14 atoms, 350 k-points, spin-polarised): from 54 s (1 step) to 1.7 min (3 steps) on 16 vCPUs (AMD EPYC), summing to 6.8 min."]}}